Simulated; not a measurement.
{"material": "Mo₂C on diamond(001)", "family": "contacts to diamond", "design": {"semiconductor": "diamond", "face": "(001)", "contact": "Mo2C", "termination": null}, "name": "Mo₂C on diamond(001)", "semiconductor": "diamond", "semiconductor_face": "(001)", "contact": "Mo2C", "contact_structure": "ζ-Fe₂N type", "contact_space_group": "Pbcn", "spin": "none, so any magnetic order is left out", "terminating_element": null, "segregated_element": null, "method": "Periodic cells of alternating semiconductor and contact, each with two interfaces and its own orientation of the contact, which takes the strain. The learned potential PET-MAD chose each cell's endings and arrangement. Our DFT code then relaxed all but the semiconductor's middle in r²SCAN (PAW, 480 eV). A barrier joins r²SCAN's Fermi level to the bulk's HSE06 band edges through the electrostatic potential in that middle, with spin–orbit coupling in the valence edge. It and the interface energy are means of the cell's two interfaces. The interface energy is against the bulk semiconductor and the strained contact, whose strain energy is the learned potential's, at the chemical potentials given, which are in the middle of any range that is left free, and against the pure element for any added atoms. That with no reservoir has each cell at the potentials that favour it least, of those that the two crystals allow. A relaxation has settled once its forces are under 0.12 eV/Å and the next step promises under 0.03 eV, or once they are under 0.35 eV/Å and two steps have gained under 0.03 eV.", "check_against_measurements": {"summary": "This method failed its comparison with measurements on such contacts. Against published hole barriers of 38 contacts on bare or terminated diamond, it was 0.62 eV off (root mean square), and 0.31 eV too high on average. The difference between two contacts or terminations was 0.66 eV off, which ties with the 0.67 eV of predicting none. Compounds and interface energies are unchecked. That comparison came before terminated faces were made to keep their order, and a rerun of most of those cases was no better. The calculated gap is 5.30 eV, against a measured 5.47 (as quoted by Baumann and Nemanich, Journal of Applied Physics 83, 2072, 1998). So these values are this method's, and aren't known to be a real contact's.", "properties": {}}, "notes": ["every interface is clean and at 0 K; the search lets the outer 3 to 4 Å of each crystal mix, which for a reactive metal can take up most or all of the contact, as that may be only 11 Å thick", "the search is short and can miss the lowest arrangement, and the barriers have no image lowering or band bending", "the k-mesh is shifted to leave out the zone's centre, so states at a band's very edge aren't sampled; a negative barrier means that the Fermi level lies in the band, and its size is rough", "VASP supplied the band edges' small steps from the k-mesh to the true extrema, and the spin–orbit shift"], "electron_barrier_eV": 3.93, "hole_barrier_eV": 1.37, "hse06_band_gap_eV": 5.3, "interface_energy_J_per_m2": 4.56, "interface_energy_with_no_reservoir_J_per_m2": 4.56, "values_are": "means over the cells", "cells_without_a_result": 0, "barrier_standard_error_eV": 0.3, "barrier_standard_error_is": "from these cells' scatter", "chemical_potentials_against_the_elements_eV": {"C": 0.0, "Mo": -0.26}, "cells": [{"contact_face": "(010)", "contact_strains_percent": [6.6, -3.4], "area_angstrom2": 25.4, "formula": "C102Mo24", "electron_barrier_eV": 3.62, "hole_barrier_eV": 1.67, "interface_energy_J_per_m2": 4.42, "k_mesh": [6, 6, 1], "largest_force_eV_per_angstrom": 0.336, "relaxation_settled": true, "thickest_mixed_layer_angstrom": 0.0, "contact_atoms": 36, "contact_atoms_over_3.6_angstrom_from_the_semiconductors": 22, "structure_from_the_learned_potential": {"lattice_angstrom": [[5.035, 0.0, 0.0], [0.0, 5.035, 0.0], [-1.26, 0.015, 38.123]], "species": ["Mo", "C", "Mo", "C", "Mo", "Mo", "Mo", "Mo", "C", "C", "C", "C", "C", "C", "C", "C", "C", "C", "C", "C", "C", "C", "C", "C", "C", "C", "C", "C", "C", "C", "C", "C", "C", "C", "C", "C", "C", "C", "C", "C", "C", "C", "C", "C", "C", "C", "C", "C", "C", "C", "C", "C", "C", "C", "C", "C", "C", "C", "C", "C", "C", "C", "C", "C", "C", "C", "C", "C", "C", "C", "C", "C", "C", "C", "C", "C", "C", "C", "C", "C", "C", "C", "C", "C", "C", "C", "C", "C", "C", "C", "C", "C", "C", "C", "C", "C", "C", "C", "C", "C", "Mo", "Mo", "Mo", "Mo", "C", "Mo", "C", "Mo", "C", "Mo", "Mo", "Mo", "Mo", "C", "C", "Mo", "Mo", "Mo", "Mo", "C", "C", "Mo", "Mo", "Mo", "Mo", "C"], "cartesian_positions_angstrom": [[1.252, 0.252, -14.328], [0.009, 3.598, -14.309], [3.776, 1.935, -14.316], [5.006, 1.114, -12.876], [3.81, 4.364, -12.739], [1.257, 2.872, -12.688], [1.338, 0.282, -11.596], [3.764, 1.895, -11.406], [2.568, 3.615, -11.154], [5.003, 3.623, -11.126], [0.013, 0.829, -9.748], [2.512, 4.181, -9.748], [5.044, 4.2, -9.734], [2.51, 0.841, -9.742], [3.775, 1.18, -8.937], [1.26, 1.184, -8.92], [3.774, 3.87, -8.902], [1.262, 3.856, -8.896], [1.261, 2.514, -8.09], [3.771, 2.521, -8.098], [3.772, 5.034, -7.926], [1.26, -0.003, -7.927], [-0.004, 2.514, -7.164], [2.523, 2.51, -7.169], [5.034, 0.003, -7.068], [2.518, 0.005, -7.071], [2.522, 1.269, -6.226], [5.035, 1.27, -6.221], [5.029, 3.77, -6.225], [2.518, 3.757, -6.23], [1.26, 1.273, -5.341], [3.774, 3.766, -5.339], [1.254, 3.763, -5.341], [3.78, 1.27, -5.336], [1.259, -0.001, -4.449], [3.781, -0.002, -4.446], [3.776, 2.52, -4.439], [1.256, 2.52, -4.439], [2.518, 2.518, -3.561], [2.518, 0.0, -3.561], [0.0, 2.518, -3.561], [0.0, 0.0, -3.561], [2.518, 3.777, -2.67], [2.518, 1.259, -2.67], [0.0, 3.777, -2.67], [0.0, 1.259, -2.67], [3.777, 1.259, -1.78], [3.777, 3.777, -1.78], [1.259, 1.259, -1.78], [1.259, 3.777, -1.78], [3.777, 2.518, -0.89], [3.777, 5.036, -0.89], [1.259, 2.518, -0.89], [1.259, 5.036, -0.89], [0.0, 0.0, 0.0], [0.0, 2.518, 0.0], [2.518, 0.0, 0.0], [2.518, 2.518, 0.0], [0.0, 1.259, 0.89], [0.0, 3.777, 0.89], [2.518, 1.259, 0.89], [2.518, 3.777, 0.89], [1.259, 3.777, 1.78], [1.259, 1.259, 1.78], [3.777, 3.777, 1.78], [3.777, 1.259, 1.78], [1.259, 0.0, 2.67], [1.259, 2.518, 2.67], [3.777, 0.0, 2.67], [3.777, 2.518, 2.67], [2.518, 2.518, 3.561], [2.518, 0.0, 3.561], [5.036, 2.518, 3.561], [5.036, 0.0, 3.561], [2.518, 1.252, 4.449], [5.041, 3.786, 4.448], [2.523, 3.784, 4.451], [5.037, 1.25, 4.452], [1.263, 3.789, 5.338], [3.774, 1.25, 5.335], [1.261, 1.254, 5.339], [3.783, 3.794, 5.336], [3.783, 2.523, 6.183], [1.259, 2.523, 6.186], [1.263, 5.037, 6.276], [3.774, 5.041, 6.272], [2.519, 2.516, 7.036], [5.042, 2.524, 7.036], [5.032, 5.038, 7.193], [2.522, 5.042, 7.203], [2.523, 1.357, 8.013], [5.037, 1.349, 8.003], [5.041, 3.706, 8.026], [2.521, 3.701, 8.034], [3.787, 1.685, 8.847], [1.258, 3.358, 8.842], [3.787, 3.351, 8.848], [1.254, 1.665, 8.855], [3.741, 1.105, 10.234], [1.31, 1.099, 10.261], [2.503, 4.414, 10.514], [0.076, 2.803, 10.695], [5.033, 0.357, 11.79], [2.551, 1.851, 11.845], [3.75, 3.634, 11.98], [2.523, 4.457, 13.422], [3.788, 1.086, 13.414], [5.033, 2.775, 13.434], [1.267, 3.616, 14.898], [5.037, 0.266, 14.888], [2.518, 1.926, 14.895], [5.039, 2.776, 16.389], [2.518, 4.454, 16.39], [1.26, 1.097, 16.385], [3.778, 3.617, 17.871], [2.516, 1.937, 17.871], [0.012, 0.258, 17.877], [0.012, 2.777, 19.351], [2.518, 4.456, 19.354], [3.778, 1.101, 19.356], [1.259, 3.618, 20.841], [5.04, 0.262, 20.836], [2.521, 1.941, 20.837], [5.031, 2.789, 22.338], [2.512, 4.45, 22.333], [1.264, 1.106, 22.328]]}, "structure_relaxed_in_r2scan": {"lattice_angstrom": [[5.035, 0.0, 0.0], [0.0, 5.035, 0.0], [-1.259, 0.003, 38.19]], "species": ["Mo", "C", "Mo", "C", "Mo", "Mo", "Mo", "Mo", "C", "C", "C", "C", "C", "C", "C", "C", "C", "C", "C", "C", "C", "C", "C", "C", "C", "C", "C", "C", "C", "C", "C", "C", "C", "C", "C", "C", "C", "C", "C", "C", "C", "C", "C", "C", "C", "C", "C", "C", "C", "C", "C", "C", "C", "C", "C", "C", "C", "C", "C", "C", "C", "C", "C", "C", "C", "C", "C", "C", "C", "C", "C", "C", "C", "C", "C", "C", "C", "C", "C", "C", "C", "C", "C", "C", "C", "C", "C", "C", "C", "C", "C", "C", "C", "C", "C", "C", "C", "C", "C", "C", "Mo", "Mo", "Mo", "Mo", "C", "Mo", "C", "Mo", "C", "Mo", "Mo", "Mo", "Mo", "C", "C", "Mo", "Mo", "Mo", "Mo", "C", "C", "Mo", "Mo", "Mo", "Mo", "C"], "cartesian_positions_angstrom": [[1.252, 0.207, -14.335], [0.013, 3.574, -14.357], [3.76, 1.924, -14.325], [5.002, 1.096, -12.886], [3.787, 4.339, -12.785], [1.224, 2.864, -12.689], [1.292, 0.271, -11.552], [3.743, 1.92, -11.456], [2.538, 3.631, -11.179], [4.996, 3.598, -11.118], [0.009, 0.843, -9.752], [2.514, 4.161, -9.75], [5.044, 4.178, -9.732], [2.508, 0.849, -9.754], [3.776, 1.174, -8.929], [1.26, 1.189, -8.915], [3.776, 3.866, -8.901], [1.264, 3.848, -8.893], [1.258, 2.514, -8.084], [3.776, 2.518, -8.098], [3.773, 5.033, -7.93], [1.265, -0.0, -7.924], [-0.004, 2.512, -7.174], [2.521, 2.512, -7.167], [5.034, -0.002, -7.077], [2.521, -0.001, -7.064], [2.524, 1.271, -6.223], [5.035, 1.27, -6.236], [5.037, 3.757, -6.236], [2.516, 3.757, -6.222], [1.257, 1.269, -5.346], [3.781, 3.766, -5.341], [1.255, 3.762, -5.338], [3.784, 1.266, -5.338], [1.259, 0.001, -4.456], [3.775, -0.002, -4.452], [3.777, 2.515, -4.451], [1.26, 2.512, -4.448], [2.518, 2.518, -3.561], [2.518, 0.0, -3.561], [0.0, 2.518, -3.561], [0.0, 0.0, -3.561], [2.518, 3.777, -2.67], [2.518, 1.259, -2.67], [0.0, 3.777, -2.67], [0.0, 1.259, -2.67], [3.777, 1.259, -1.78], [3.777, 3.777, -1.78], [1.259, 1.259, -1.78], [1.259, 3.777, -1.78], [3.777, 2.518, -0.89], [3.777, 5.036, -0.89], [1.259, 2.518, -0.89], [1.259, 5.036, -0.89], [0.0, 0.0, 0.0], [0.0, 2.518, 0.0], [2.518, 0.0, 0.0], [2.518, 2.518, 0.0], [0.0, 1.259, 0.89], [0.0, 3.777, 0.89], [2.518, 1.259, 0.89], [2.518, 3.777, 0.89], [1.259, 3.777, 1.78], [1.259, 1.259, 1.78], [3.777, 3.777, 1.78], [3.777, 1.259, 1.78], [1.259, 0.0, 2.67], [1.259, 2.518, 2.67], [3.777, 0.0, 2.67], [3.777, 2.518, 2.67], [2.518, 2.518, 3.561], [2.518, 0.0, 3.561], [5.036, 2.518, 3.561], [5.036, 0.0, 3.561], [2.522, 1.249, 4.453], [5.036, 3.791, 4.449], [2.522, 3.787, 4.449], [5.034, 1.246, 4.449], [1.262, 3.788, 5.335], [3.78, 1.252, 5.347], [1.259, 1.253, 5.338], [3.779, 3.786, 5.342], [3.781, 2.522, 6.192], [1.258, 2.524, 6.185], [1.255, 5.036, 6.271], [3.782, 5.033, 6.28], [2.517, 2.516, 7.035], [5.04, 2.523, 7.046], [5.04, 5.028, 7.203], [2.515, 5.032, 7.197], [2.516, 1.346, 8.005], [5.038, 1.33, 8.008], [5.033, 3.71, 8.039], [2.514, 3.691, 8.037], [3.779, 1.659, 8.842], [1.249, 3.365, 8.868], [3.779, 3.358, 8.866], [1.255, 1.64, 8.859], [3.734, 1.082, 10.229], [1.276, 1.114, 10.289], [2.482, 4.439, 10.567], [0.031, 2.789, 10.663], [4.999, 0.347, 11.8], [2.527, 1.823, 11.895], [3.742, 3.614, 11.996], [2.5, 4.443, 13.436], [3.788, 1.058, 13.467], [5.028, 2.726, 13.446], [1.25, 3.591, 14.925], [5.014, 0.232, 14.961], [2.503, 1.898, 14.942], [5.01, 2.746, 16.397], [2.518, 4.43, 16.395], [1.248, 1.072, 16.443], [3.762, 3.586, 17.903], [2.491, 1.914, 17.932], [-0.003, 0.225, 17.927], [-0.002, 2.743, 19.374], [2.491, 4.432, 19.368], [3.762, 1.068, 19.398], [1.248, 3.59, 20.858], [5.011, 0.229, 20.904], [2.519, 1.913, 20.906], [5.015, 2.75, 22.339], [2.504, 4.416, 22.359], [1.251, 1.074, 22.376]]}}, {"contact_face": "(110)", "contact_strains_percent": [-1.6, -3.4], "area_angstrom2": 38.0, "formula": "C127Mo28", "electron_barrier_eV": 4.23, "hole_barrier_eV": 1.07, "interface_energy_J_per_m2": 4.7, "k_mesh": [6, 4, 1], "largest_force_eV_per_angstrom": 0.207, "relaxation_settled": true, "thickest_mixed_layer_angstrom": 0.0, "contact_atoms": 40, "contact_atoms_over_3.6_angstrom_from_the_semiconductors": 22, "structure_from_the_learned_potential": {"lattice_angstrom": [[5.035, 0.0, 0.0], [0.0, 7.553, 0.0], [0.284, -3.293, 30.667]], "species": ["C", "Mo", "Mo", "C", "Mo", "C", "C", "Mo", "Mo", "Mo", "Mo", "Mo", "C", "C", "C", "C", "C", "C", "C", "C", "C", "C", "C", "C", "C", "C", "C", "C", "C", "C", "C", "C", "C", "C", "C", "C", "C", "C", "C", "C", "C", "C", "C", "C", "C", "C", "C", "C", "C", "C", "C", "C", "C", "C", "C", "C", "C", "C", "C", "C", "C", "C", "C", "C", "C", "C", "C", "C", "C", "C", "C", "C", "C", "C", "C", "C", "C", "C", "C", "C", "C", "C", "C", "C", "C", "C", "C", "C", "C", "C", "C", "C", "C", "C", "C", "C", "C", "C", "C", "C", "C", "C", "C", "C", "C", "C", "C", "C", "C", "C", "C", "C", "C", "C", "C", "C", "C", "C", "C", "C", "C", "C", "C", "C", "C", "C", "C", "Mo", "Mo", "Mo", "Mo", "Mo", "C", "Mo", "C", "C", "C", "Mo", "Mo", "Mo", "Mo", "Mo", "Mo", "Mo", "Mo", "C", "C", "C", "C", "Mo", "Mo", "Mo", "Mo", "Mo", "Mo"], "cartesian_positions_angstrom": [[0.488, 5.422, -10.951], [4.67, 3.546, -10.895], [1.346, 7.318, -10.818], [0.507, 1.658, -10.799], [3.811, 6.135, -10.074], [2.903, 4.249, -9.978], [3.075, 0.502, -9.817], [2.111, 2.334, -9.65], [1.306, 5.109, -8.947], [4.786, 1.18, -8.84], [3.973, 3.878, -8.245], [2.233, 7.486, -7.986], [2.08, 2.484, -7.116], [0.154, 0.012, -7.108], [2.416, 5.05, -7.082], [0.438, 2.514, -7.073], [0.152, 5.049, -7.063], [0.015, 6.309, -6.269], [2.473, 3.774, -6.243], [2.459, 1.272, -6.259], [0.049, 1.257, -6.234], [0.071, 3.782, -6.215], [2.512, 6.243, -6.215], [3.768, 1.279, -5.407], [3.772, 6.293, -5.366], [3.784, 3.752, -5.357], [1.266, 6.3, -5.327], [1.279, 1.229, -5.308], [1.276, 3.787, -5.271], [3.771, 0.003, -4.485], [3.782, 5.03, -4.468], [3.777, 2.51, -4.465], [1.258, 7.544, -4.432], [1.26, 5.045, -4.424], [1.256, 2.504, -4.428], [2.518, 0.0, -3.561], [2.518, 2.518, -3.561], [2.518, 5.036, -3.561], [0.0, 0.0, -3.561], [0.0, 2.518, -3.561], [0.0, 5.036, -3.561], [2.518, 1.259, -2.67], [2.518, 3.777, -2.67], [2.518, 6.294, -2.67], [0.0, 1.259, -2.67], [0.0, 3.777, -2.67], [5.036, 6.294, -2.67], [3.777, 6.294, -1.78], [3.777, 1.259, -1.78], [3.777, 3.777, -1.78], [1.259, 6.294, -1.78], [1.259, 1.259, -1.78], [1.259, 3.777, -1.78], [3.777, 7.553, -0.89], [3.777, 2.518, -0.89], [3.777, 5.036, -0.89], [1.259, 7.553, -0.89], [1.259, 2.518, -0.89], [1.259, 5.036, -0.89], [0.0, 5.036, 0.0], [0.0, 0.0, 0.0], [0.0, 2.518, 0.0], [2.518, 5.036, 0.0], [2.518, 0.0, 0.0], [2.518, 2.518, 0.0], [0.0, 6.294, 0.89], [0.0, 1.259, 0.89], [0.0, 3.777, 0.89], [2.518, 6.294, 0.89], [2.518, 1.259, 0.89], [2.518, 3.777, 0.89], [1.259, 3.777, 1.78], [1.259, 6.294, 1.78], [1.259, 1.259, 1.78], [3.777, 3.777, 1.78], [3.777, 6.294, 1.78], [3.777, 1.259, 1.78], [1.259, 5.036, 2.67], [1.259, 7.553, 2.67], [1.259, 2.518, 2.67], [3.777, 5.036, 2.67], [3.777, 7.553, 2.67], [3.777, 2.518, 2.67], [2.518, 2.518, 3.561], [2.518, 5.036, 3.561], [2.518, 0.0, 3.561], [5.036, 2.518, 3.561], [5.036, 5.036, 3.561], [5.036, 0.0, 3.561], [2.514, 3.792, 4.443], [5.034, 3.793, 4.441], [2.509, 1.243, 4.446], [-0.005, 1.242, 4.443], [0.002, 6.294, 4.473], [2.506, 6.298, 4.469], [1.255, 3.789, 5.32], [3.775, 3.793, 5.32], [3.771, 1.248, 5.319], [1.25, 1.245, 5.324], [3.767, 6.295, 5.362], [1.259, 6.294, 5.378], [3.77, 2.524, 6.157], [1.252, 2.521, 6.147], [3.767, 5.028, 6.259], [1.252, 5.026, 6.268], [1.253, -0.002, 6.274], [3.766, 0.013, 6.26], [2.503, 2.518, 6.989], [5.029, 2.511, 7.008], [5.027, 5.021, 7.153], [5.017, 0.028, 7.164], [2.51, 4.997, 7.178], [2.528, 0.016, 7.182], [2.517, 1.361, 7.965], [5.035, 1.361, 7.992], [2.502, 3.672, 7.99], [5.025, 3.699, 8.0], [5.017, 6.314, 8.069], [2.552, 6.254, 8.134], [1.263, 1.701, 8.792], [3.73, 3.303, 8.79], [3.772, 1.72, 8.808], [1.26, 3.304, 8.827], [1.254, 6.327, 8.887], [3.817, 6.212, 9.02], [0.998, 6.056, 10.226], [3.667, 1.29, 10.245], [4.826, 4.353, 10.271], [1.681, 0.465, 10.491], [4.106, 6.874, 11.081], [2.439, 3.03, 11.091], [4.834, 1.969, 11.956], [0.776, 3.806, 12.092], [1.617, 5.738, 12.169], [0.694, 0.112, 12.254], [3.305, 6.465, 13.11], [3.225, 2.673, 13.07], [4.1, 4.543, 13.064], [2.433, 0.771, 13.197], [4.968, 7.17, 14.127], [1.581, 3.477, 14.062], [4.104, 2.248, 14.968], [2.467, 5.981, 15.042], [4.944, 4.882, 15.984], [1.621, 1.099, 15.925], [0.759, 2.978, 15.934], [0.789, 6.747, 16.02], [3.296, 1.847, 16.886], [3.28, 5.624, 16.978], [2.427, 3.723, 16.939], [4.145, 7.504, 16.981], [4.965, 2.613, 17.866], [1.595, 6.35, 17.944], [4.11, 5.205, 18.889], [2.443, 1.396, 18.785]]}, "structure_relaxed_in_r2scan": {"lattice_angstrom": [[5.035, 0.0, 0.0], [0.0, 7.553, 0.0], [0.21, -3.402, 30.688]], "species": ["C", "Mo", "Mo", "C", "Mo", "C", "C", "Mo", "Mo", "Mo", "Mo", "Mo", "C", "C", "C", "C", "C", "C", "C", "C", "C", "C", "C", "C", "C", "C", "C", "C", "C", "C", "C", "C", "C", "C", "C", "C", "C", "C", "C", "C", "C", "C", "C", "C", "C", "C", "C", "C", "C", "C", "C", "C", "C", "C", "C", "C", "C", "C", "C", "C", "C", "C", "C", "C", "C", "C", "C", "C", "C", "C", "C", "C", "C", "C", "C", "C", "C", "C", "C", "C", "C", "C", "C", "C", "C", "C", "C", "C", "C", "C", "C", "C", "C", "C", "C", "C", "C", "C", "C", "C", "C", "C", "C", "C", "C", "C", "C", "C", "C", "C", "C", "C", "C", "C", "C", "C", "C", "C", "C", "C", "C", "C", "C", "C", "C", "C", "C", "Mo", "Mo", "Mo", "Mo", "Mo", "C", "Mo", "C", "C", "C", "Mo", "Mo", "Mo", "Mo", "Mo", "Mo", "Mo", "Mo", "C", "C", "C", "C", "Mo", "Mo", "Mo", "Mo", "Mo", "Mo"], "cartesian_positions_angstrom": [[0.52, 5.411, -10.977], [4.704, 3.53, -10.908], [1.402, 7.297, -10.872], [0.538, 1.64, -10.857], [3.869, 6.117, -10.092], [2.944, 4.258, -10.002], [3.11, 0.484, -9.854], [2.156, 2.329, -9.818], [1.359, 5.14, -8.979], [4.822, 1.193, -8.926], [3.953, 3.903, -8.246], [2.3, 7.533, -7.988], [2.046, 2.485, -7.086], [0.042, 0.043, -7.134], [2.477, 5.034, -7.075], [0.414, 2.511, -7.068], [0.101, 5.045, -7.071], [0.021, 6.315, -6.289], [2.469, 3.761, -6.248], [2.441, 1.297, -6.244], [0.026, 1.256, -6.226], [0.062, 3.785, -6.207], [2.534, 6.242, -6.241], [3.758, 1.289, -5.395], [3.784, 6.299, -5.371], [3.778, 3.751, -5.358], [1.274, 6.3, -5.348], [1.254, 1.226, -5.3], [1.27, 3.786, -5.278], [3.771, 0.006, -4.48], [3.781, 5.034, -4.467], [3.772, 2.515, -4.461], [1.261, 7.54, -4.44], [1.261, 5.044, -4.437], [1.258, 2.509, -4.426], [2.518, 0.0, -3.561], [2.518, 2.518, -3.561], [2.518, 5.036, -3.561], [0.0, 0.0, -3.561], [0.0, 2.518, -3.561], [0.0, 5.036, -3.561], [2.518, 1.259, -2.67], [2.518, 3.777, -2.67], [2.518, 6.294, -2.67], [0.0, 1.259, -2.67], [0.0, 3.777, -2.67], [5.036, 6.294, -2.67], [3.777, 6.294, -1.78], [3.777, 1.259, -1.78], [3.777, 3.777, -1.78], [1.259, 6.294, -1.78], [1.259, 1.259, -1.78], [1.259, 3.777, -1.78], [3.777, 7.553, -0.89], [3.777, 2.518, -0.89], [3.777, 5.036, -0.89], [1.259, 7.553, -0.89], [1.259, 2.518, -0.89], [1.259, 5.036, -0.89], [0.0, 5.036, 0.0], [0.0, 0.0, 0.0], [0.0, 2.518, 0.0], [2.518, 5.036, 0.0], [2.518, 0.0, 0.0], [2.518, 2.518, 0.0], [0.0, 6.294, 0.89], [0.0, 1.259, 0.89], [0.0, 3.777, 0.89], [2.518, 6.294, 0.89], [2.518, 1.259, 0.89], [2.518, 3.777, 0.89], [1.259, 3.777, 1.78], [1.259, 6.294, 1.78], [1.259, 1.259, 1.78], [3.777, 3.777, 1.78], [3.777, 6.294, 1.78], [3.777, 1.259, 1.78], [1.259, 5.036, 2.67], [1.259, 7.553, 2.67], [1.259, 2.518, 2.67], [3.777, 5.036, 2.67], [3.777, 7.553, 2.67], [3.777, 2.518, 2.67], [2.518, 2.518, 3.561], [2.518, 5.036, 3.561], [2.518, 0.0, 3.561], [5.036, 2.518, 3.561], [5.036, 5.036, 3.561], [5.036, 0.0, 3.561], [2.519, 3.789, 4.44], [5.034, 3.79, 4.441], [2.516, 1.248, 4.441], [-0.002, 1.245, 4.441], [-0.0, 6.294, 4.468], [2.521, 6.295, 4.471], [1.26, 3.788, 5.323], [3.776, 3.788, 5.325], [3.773, 1.25, 5.323], [1.256, 1.245, 5.326], [3.78, 6.296, 5.376], [1.261, 6.294, 5.371], [3.77, 2.524, 6.165], [1.252, 2.518, 6.164], [3.778, 5.025, 6.27], [1.263, 5.029, 6.265], [1.265, 0.002, 6.274], [3.775, 0.012, 6.266], [2.507, 2.522, 7.006], [5.023, 2.506, 7.018], [5.044, 5.023, 7.163], [5.028, 0.028, 7.168], [2.519, 4.999, 7.185], [2.536, 0.019, 7.186], [2.517, 1.354, 7.975], [5.03, 1.347, 8.0], [2.496, 3.682, 8.008], [5.033, 3.698, 7.993], [5.035, 6.313, 8.069], [2.561, 6.268, 8.127], [1.256, 1.688, 8.797], [3.722, 3.308, 8.808], [3.77, 1.704, 8.826], [1.244, 3.296, 8.836], [1.267, 6.34, 8.883], [3.824, 6.199, 9.019], [1.052, 5.985, 10.21], [3.659, 1.264, 10.275], [4.773, 4.338, 10.281], [1.665, 0.446, 10.509], [4.044, 6.821, 11.092], [2.406, 2.99, 11.191], [4.823, 1.872, 12.046], [0.721, 3.755, 12.089], [1.575, 5.683, 12.169], [0.649, 0.029, 12.255], [3.26, 6.399, 13.11], [3.197, 2.628, 13.101], [4.092, 4.5, 13.099], [2.376, 0.707, 13.211], [4.901, 7.142, 14.129], [1.549, 3.407, 14.049], [4.087, 2.15, 14.978], [2.428, 5.908, 15.062], [4.894, 4.802, 15.975], [1.59, 1.03, 15.942], [0.728, 2.906, 15.935], [0.741, 6.674, 16.008], [3.257, 1.762, 16.898], [3.237, 5.538, 16.978], [2.381, 3.632, 16.961], [4.111, 7.42, 16.983], [4.929, 2.532, 17.85], [1.544, 6.266, 17.914], [4.089, 5.067, 18.858], [2.397, 1.282, 18.792]]}}], "run_times": ["structure search with the learned potential PET-MAD, 4 runs (126 to 226 atoms): 710 to 1,922 s each on 16 vCPUs (AMD EPYC, Intel Xeon).", "r²SCAN relaxation in our DFT code, 2 runs (126 to 155 atoms): 332 to 363 s each on 16 vCPUs (AMD EPYC).", "r²SCAN single point in our DFT code (126 atoms): 238 s on 16 vCPUs (AMD EPYC).", "r²SCAN single point in our DFT code (155 atoms): 87 s on 16 vCPUs (AMD EPYC)."]}